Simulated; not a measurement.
{"formula": "Zr2CuGe4", "space_group": "Cmcm", "property": "orbital make-up of the electronic states", "method": {"name": "r²SCAN, with Löwdin's projections of the states", "program": "our DFT code", "known_error": "In our tests on 61 crystals, our DFT code and VASP agreed within 0.05 eV on a centre and 1 point on a share nine times in ten, but another choice of orbitals often changes a share by 10 to 60% of itself, and typically moves a centre by 0.1 eV, or by 0.3 for an early metal's d and 0.7 for a metal's p."}, "notes": ["Our DFT code projects the states on free atoms' orbitals, made orthogonal by Löwdin's method, and our own script averages over energy, so counts and shares are approximate.", "A shell's centre is the mean energy of the middle 80% of its filled states, over all its element's atoms, and its marks are the means around their 10% and 90% points. Its count includes its share of the bonds, so a formally empty shell has one too.", "Energies are from the Fermi level, and states are counted down to −12 eV, or −17 for Zr 4d, Ge 4s and Ge 4p. A shell may have gaps between its marks, so its centre is a mean and needn't be a level. Weight in a distant band can pull a mark far out, and the centre too.", "Densities of states are of both spins, and are converged to about 5%, except beside narrow peaks and in dips. Those at the Fermi level are averaged over about 0.1 eV, so beside a steep edge they take in its tail.", "The rest of the states lies in shells that aren't named, such as most elements' outer s, or in no orbital, as between the atoms. Most metals' empty p shells aren't projected on, so their neighbours' counts and shares take in part of that weight."], "structure": {"cell": {"a": 3.798, "b": 33.625, "c": 3.776}, "sites": [["Zr", "4c", 0, 0.0479, 0.25], ["Zr", "4c", 0, 0.322, 0.25], ["Cu", "4c", 0, 0.7499, 0.25], ["Ge", "4c", 0, 0.2035, 0.25], ["Ge", "4c", 0, 0.4737, 0.25], ["Ge", "4c", 0, 0.6133, 0.25], ["Ge", "4c", 0, 0.8864, 0.25]], "relaxed_in": "r²SCAN", "starting_structure": "a calculated one from the Materials Project"}, "values": {"filled_shells": {"Zr 4d": {"electrons_per_atom": 3.2, "centre_eV": -2.45, "lower_mark_eV": -7.2, "upper_mark_eV": -0.5}, "Cu 3d": {"electrons_per_atom": 9.7, "centre_eV": -3.34, "lower_mark_eV": -4.5, "upper_mark_eV": -2.0}, "Ge 4s": {"electrons_per_atom": 1.4, "centre_eV": -8.8, "lower_mark_eV": -11.4, "upper_mark_eV": -4.0}, "Ge 4p": {"electrons_per_atom": 2.8, "centre_eV": -3.32, "lower_mark_eV": -7.7, "upper_mark_eV": -1.0}}, "states_at_the_fermi_level_per_eV_per_atom": 0.27, "mean_states_per_eV_per_atom_in_ranges_from_the_fermi_level": {"−1.5 to 0 eV": 0.46, "−0.3 to 0 eV": 0.36, "0 to 0.3 eV": 0.2, "0 to 1.5 eV": 0.29}, "shares_at_the_fermi_level_percent": {"Zr 4d": 51, "Ge 4p": 35, "Cu 3d": 6, "Ge 4s": 3, "the rest": 5}, "states_at_the_fermi_level_per_eV_per_atom_of_its_element": {"Zr 4d": 0.49, "Cu 3d": 0.11, "Ge 4s": 0.015, "Ge 4p": 0.17}}, "ground_state": {"method": "r²SCAN", "program": "our DFT code", "energy_above_hull_meV_per_atom": 0, "magnetic_order": "none"}, "notes_on_the_results": {"notes": ["Within 1.5 eV of the Fermi level the density of states, per eV and atom and averaged over about 0.1 eV, is highest (0.70) at the lower end of that range. Within 1.5 eV of the Fermi level it is lowest (0.18) at +0.30 eV."]}, "run_times": {"this_property": ["Our DFT code, r²SCAN single point with density of states (14 atoms, 10×10×10 k-mesh, 17×17×17 k-mesh for the density of states): 79 s on 16 vCPUs (AMD EPYC)."]}}